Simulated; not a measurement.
{"formula": "HfO2", "space_group": "P2_1/c", "property": "point defect", "of": {"defect": "C on O's site", "site": ["O", "4e", 0.4302, 0.1667, 0.6556]}, "method": {"name": "DD-RSH-CAM supercell at one k-point, with the atoms relaxed from where r²SCAN left them after a search in PBEsol, and corrected for its size, with r²SCAN's changes of energy in a larger supercell of 144 atoms", "program": "VASP 6.6.1, with our DFT code for the band gap and the permittivities, and pydefect 0.10.1 for the correction", "known_error": "Four deep acceptors' levels were 0.4 to 1.2 eV deeper than measured; those tests had no larger supercell and no relaxation in the hybrid."}, "notes": ["The remaining notes are on the crystal's structure and ground state.", "The gap in r²SCAN is typically 20 to 30% too narrow, by our tests."], "caution": "Some of these results are doubtful; see the notes after them.", "structure": {"cell": {"a": 5.115, "b": 5.181, "c": 5.296, "beta": 99.48}, "sites": [["Hf", "4e", 0.2238, 0.0419, 0.2918], ["O", "4e", 0.0519, 0.7424, 0.5216], ["O", "4e", 0.4302, 0.1667, 0.6556]], "relaxed_in": "r²SCAN", "starting_structure": "a measured one from the Crystallography Open Database"}, "values": {"host_band_gap_eV": 6.87, "stable_charges": null, "transition_levels": [{"charges": "+4/+3", "above_valence_band_eV": 3.12, "below_conduction_band_eV": 3.75}, {"charges": "+3/+1", "above_valence_band_eV": null, "below_conduction_band_eV": null}, {"charges": "+1/-1", "above_valence_band_eV": null, "below_conduction_band_eV": null}, {"charges": "-1/-2", "above_valence_band_eV": 4.3, "below_conduction_band_eV": 2.57}]}, "ground_state": {"method": "r²SCAN", "program": "our DFT code", "energy_above_hull_meV_per_atom": 0, "magnetic_order": "none"}, "notes_on_the_results": {"notes": ["Charges from +4 to −2 were calculated, in a supercell of 72 atoms whose images lie 9.5 Å apart. There, at one mean-value k-point, away from Γ, VASP relaxed 103 defect structures with PBEsol, and then, with r²SCAN, the best at each charge that the defect held. A relaxation stops, often at its first step in the second functional, once it is predicted to gain under 4 meV more in the first or 8 meV in the second, and that gain is counted. One that runs out of steps may have up to 50 meV left. The size correction (after Kumagai and Oba) uses a static permittivity of 15 to 20 by axis. Each of two sites of O had its own search through the charges. The numbers here are for the site O2, on which the defect costs least in r²SCAN, to within 0.05 eV, at a charge of +1.", "VASP then relaxed the perfect cell and seven of the defect's structures in DD-RSH-CAM, on the same lattice. The perfect cell's atoms moved by up to 0.05 Å, which gained 0.12 eV, and the defect's structures were given the same moves beforehand. The valence-band top is the perfect cell's highest level, moved by r²SCAN's step from its k-point to the true top. The gap of 6.87 eV is DD-RSH-CAM's by our DFT code on r²SCAN's structure, plus the 0.10 eV by which relaxing widened it at the cell's k-point. These values leave out spin–orbit coupling, which hardly changes the ground state's gap. DD-RSH-CAM's share of exact exchange falls from 100% at short range to 22% at long range, which is the inverse of the crystal's electronic permittivity, and is half way between at 0.3 Å. Where a band edge is made of d levels whose shell isn't full, DD-RSH-CAM's gap can be far too wide: by 1 to 3 eV in the monoxides from MnO to NiO (Liu et al., 2020, J. Phys.: Condens. Matter 32, 015502). In our tests it is 0.7 eV too wide in TiO₂, whose shell is empty, and in LiCoO₂, whose cobalt has no moment, it is 6.5 eV where HSE06 gives 4.2.", "The study in r²SCAN has these doubts. The closed shell at a charge of +2 came out unstable beside a stable open one, from whose structure it wasn't started. So a lower form or spin of it may have been missed, and its energy and levels aren't settled. The closed shell at a charge of 0 came out unstable beside a stable open one, from whose structure it wasn't started. So a lower form or spin of it may have been missed, and its energy and levels aren't settled. That charge may be the lowest in mid-gap, so the energy there isn't settled. The hybrid started only from its structures, so a level beside a charge of +2 and 0 isn't settled here either.", "With r²SCAN, VASP also relaxed the states that are stable or nearly so in a larger supercell, of 144 atoms whose images lie 12.4 Å apart, and corrected them likewise. That changed their energies by +0.02 eV at +4, +0.02 eV at +3, +0.04 eV at +2, +0.03 eV at +1, +0.05 eV at 0, 0.00 eV at −1 and −0.01 eV at −2. DD-RSH-CAM wasn't run in that cell, and its energies at those charges are given the same changes.", "As the Fermi level rises through the gap, the defect's charge seems to go from +4 to +3, then +1, then −1, then −2. (+4/+3) lies 3.12 eV above the valence-band top and 3.75 eV below the conduction-band bottom. (+3/+1) isn't settled, and came out 3.62 eV above the valence-band top and 3.25 eV below the conduction-band bottom. It takes more than one electron at once (negative U), and there the charge +2 lies 0.14 eV higher. (+1/−1) isn't settled, and came out 3.85 eV above the valence-band top and 3.02 eV below the conduction-band bottom. It takes more than one electron at once (negative U), and there the charge 0 lies 0.11 eV higher. (−1/−2) lies 4.30 eV above the valence-band top and 2.57 eV below the conduction-band bottom.", "Counting from the valence-band top, the study from r²SCAN's energies, in HSE06's gap of 5.7 eV, has (+4/+3) at 2.18 eV; (+3/+1) at 2.74 eV; (+1/−1) at 2.96 eV; (−1/−2) at 3.54 eV. That puts (+4/+3) 3.51 eV, (+3/+1) 2.95 eV, (+1/−1) 2.73 eV and (−1/−2) 2.15 eV below HSE06's conduction-band bottom. Not all of that study's levels are settled.", "At a charge of −2, it has 3 Hf at 2.00 to 2.05 Å, where O had 3 Hf at 2.04 to 2.12 Å. At a charge of −1, with one unpaired electron and 59% of the atoms' spin on one C, it has 3 Hf at 2.08 to 2.17 Å, where O had 3 Hf at 2.04 to 2.12 Å. At a charge of +1, with one unpaired electron and 56% of the atoms' spin on one C, it has 1 O at 1.43 Å and 2 Hf at 2.21 to 2.29 Å, where O had 3 Hf at 2.04 to 2.12 Å, and lies 0.9 Å off the site. At a charge of +3, with one unpaired electron and 45% of the atoms' spin on one C, it has 2 O at 1.38 to 1.41 Å, where O had 3 Hf at 2.04 to 2.12 Å, and lies 1.0 Å off the site, and 2 O atoms have moved 0.8 to 1.0 Å towards the defect's site. At a charge of +4, it has 2 O at 1.29 Å, where O had 3 Hf at 2.04 to 2.12 Å, and lies 1.1 Å off the site, and 2 O atoms have moved 1.0 Å towards the defect's site.", "The defect's own relaxation in DD-RSH-CAM gained 0.21 eV at +4, 0.09 eV at +3, 0.07 eV at +2, 0.05 eV at +1, 0.05 eV at 0, 0.01 eV at −1 and 0.01 eV at −2.", "The following capture's numbers are only for information, and aren't settled, since one of its two states isn't counted as stable. At a charge of +1 the defect can capture a hole from the valence-band top, which frees 3.48 eV. The atoms then move, by 7.4 amu^½ Å in mass-weighted distance, and give 1.68 eV to phonons, so the emission peaks at 1.80 eV. Of that relaxation, 0.41 eV is the correction for the cell's size, mostly for the ions' polarisation beyond it. The motion and its forces are only those within the cell. By the forces that set off that motion, the phonons' mean energy is 66 meV, and so the Huang–Rhys factor is 25. That makes the band 0.78 eV wide at half its height in the cold, and 0.85 eV at 300 K. The two states' parabolas cross 0.49 eV up, which is the classical barrier to capture without light. Any error in DD-RSH-CAM's gap passes into these energies. This capture is at the level (+2/+1), 3.48 eV above the valence-band top and 3.39 eV below the conduction-band bottom. That isn't among the levels above, since the state at a charge of +2 misses being stable by 0.14 eV where it comes nearest. In that state, it has 2 O at 1.48 to 1.53 Å, where O had 3 Hf at 2.04 to 2.12 Å, and lies 0.8 Å off the site, and 2 O atoms have moved 0.8 to 1.0 Å towards the defect's site.", "The levels on the other site are only for information, and are from r²SCAN's energies in the first supercell, counted from HSE06's valence-band top. On O1 it costs 0.19 eV less in mid-gap, and has (+4/+3) at 2.15 eV; (+3/+1) at 2.59 eV; (+1/−1) at 2.68 eV; (−1/−2) at 2.97 eV.", "No charge more positive than +4 was calculated, though it may reach one, so a level may be missing. Only the nearest neighbours are listed, so longer bonds may be left out. An element's sites are numbered in the order in which the structure lists them."]}, "run_times": {"this_property": ["Our DFT code, r²SCAN DFPT permittivity and Born charges with their ground state (12 atoms, 72 k-points, further k-points of its own for the field's response): 16 s on 4 vCPUs (AMD EPYC 9R45).", "Our DFT code, RPA@r²SCAN dielectric matrix at one q-point with its ground state (12 atoms, 4 k-points, 1,243 empty bands, 150 eV screening cutoff): 13 s on 16 vCPUs (AMD EPYC).", "Our DFT code, DD-RSH-CAM single point (12 atoms, 40 k-points): 39 s on 16 vCPUs (AMD EPYC).", "Our DFT code, DD-RSH-CAM's screened stand-in single point with band energies (12 atoms, 40 k-points, bands at 5 k-points): 72 s on 16 vCPUs (AMD EPYC).", "Our DFT code, r²SCAN single point (12 atoms, 72 k-points): 15 s on 4 vCPUs (Intel Xeon).", "Our DFT code, HSE06 single point with band energies (12 atoms, 40 k-points, bands at 5 k-points): 63 s on 16 vCPUs (Intel Xeon).", "Our DFT code, r²SCAN single point with band energies (12 atoms, 126 k-points, bands at 4 k-points): 15 s on 4 vCPUs (Intel Xeon).", "Our DFT code, r²SCAN DFPT Γ-point phonons, permittivity and Born charges with their ground state (12 atoms, 72 k-points, further k-points of its own for the field's response): 29 s on 16 vCPUs (Intel Xeon).", "pydefect, finite-size charge corrections, 110 runs: 2 to 5 s each on 4 vCPUs, summing to 4.8 min.", "Its runs, timed or not, include those on the perfect crystal, and the semilocal search for the defect's structures."]}}